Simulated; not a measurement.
{"formula": "Ba2AlGeP", "space_group": "P2_1/m", "property": "electronic permittivity and Born charges", "method": {"name": "HSE06 perturbation theory, with the ions held, on the structure from r²SCAN+rVV10", "program": "dft", "known_error": "In our tests of HSE06 on 19 crystals without moments, the electronic permittivity was typically 2% from the measured one, and at worst 35% too low."}, "notes": ["The indices and the reflectance, at normal incidence, hold well below the gap and above the vibrations, and the polarisability is by Clausius and Mossotti's relation. A single permittivity is a mean over directions, and the single index and the reflectance follow from the mean electronic permittivity. The principal indices are listed lowest first, and the birefringence is their spread.", "Tensors have x along a and y in the plane of a and b, and a Born tensor is that of the atom at its site's listed position, with a row for each direction of the field. An element's sites are numbered in the structure's order.", "The structure's stability wasn't tested in HSE06."], "caution": "Some of these results are doubtful; see the notes after them.", "values": {"electronic_permittivity": 12.2, "refractive_index": 3.49, "principal_refractive_indices": [3.091, 3.29, 4.032], "birefringence": 0.941, "reflectance_below_the_gap": 0.308, "electronic_polarisability_Å3_per_formula_unit": 30.5, "electronic_permittivity_tensor": [[10.0, 0, 0.6], [0, 16.3, 0], [0.6, 0, 10.4]], "born_charges_e": [{"site": "Ba1", "mean": 2.33, "tensor": [[2.14, 0, -0.01], [0, 2.28, 0], [-0.08, 0, 2.57]]}, {"site": "Ba2", "mean": 2.74, "tensor": [[2.78, 0, -0.07], [0, 2.22, 0], [0.15, 0, 3.2]]}, {"site": "Al", "mean": 1.89, "tensor": [[1.26, 0, 0.55], [0, 4.06, 0], [0.6, 0, 0.35]]}, {"site": "Ge", "mean": -3.35, "tensor": [[-2.08, 0, 0.13], [0, -5.3, 0], [0.06, 0, -2.68]]}, {"site": "P", "mean": -3.61, "tensor": [[-4.11, 0, -0.61], [0, -3.27, 0], [-0.72, 0, -3.44]]}]}, "structure": {"cell": {"a": 7.861, "b": 4.367, "c": 9.883, "beta": 107.35}, "sites": [["Ba", "2e", 0.1892, 0.25, 0.4061], ["Ba", "2e", 0.2298, 0.25, 0.9568], ["Al", "2e", 0.5168, 0.25, 0.7373], ["Ge", "2e", 0.6591, 0.25, 0.2999], ["P", "2e", 0.8207, 0.25, 0.8242]], "relaxed_in": "r²SCAN+rVV10", "starting_structure": "a calculated one from the Alexandria database"}, "ground_state": {"method": "r²SCAN+rVV10", "program": "dft", "energy_above_hull_meV_per_atom": 50, "magnetic_order": "none"}, "notes_on_the_results": {"notes": ["The DFT code puts the error of ε∞ from its k-points at 0.57, or 4.7% of its mean, which is within the 5% that we allow.", "Where the gap without exact exchange is narrow or closed, as it is here, HSE06's electronic permittivity can be far off.", "The remaining notes are on the crystal's structure and ground state.", "In r²SCAN+rVV10, a gap as narrow as this crystal's is often half the real one, or less."]}, "run_times": {"this_property": ["HSE06 single point (10 atoms, 30 k-points): 15 s on 16 vCPUs (Intel Xeon).", "HSE06 DFPT permittivity and Born charges with their ground state (10 atoms, 30 k-points, 576-point k-mesh for the field's response in a reduced basis, 12-point k-mesh for the exact exchange in that response): 59 min on 32 vCPUs (Intel Xeon).", "Together these used 31 vCPU-hours."]}}